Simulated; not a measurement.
{"formula": "AgGaTeSe", "space_group": "Cc", "property": "relaxed structure and formation energy", "method": {"name": "r²SCAN+rVV10", "program": "dft", "known_error": "On compounds with a large volume per atom in our tests, it missed measured formation enthalpies by 0.06 eV per atom and volumes by 1.7% on average. Its competing phases and elements may have used any of our builds. Put on one zero, their energies agreed within 0.13 meV per atom in nine of ten, but about one magnetic run in fifty ended in another state."}, "notes": ["A learned potential took the relaxation's first steps, and DFT finished it. No distortion of lower symmetry was looked for, except any that an order of spins or orbitals brings, so the crystal may be unstable against one.", "The values with spin–orbit coupling rest on a further run, with no atom moved. All the others leave it out.", "The hull is built from a list of measured and predicted phases of these elements, in the same method. Most of those were relaxed by a learned potential and then loosely by DFT, which in a few left the potential's cell as it was.", "In our tests the cohesive energies of 22 transition metals missed by 0.4 eV per atom on average, and a compound carries its elements' errors in proportion.", "The formation energy is relative to fcc Ag, α-Ga, trigonal Te and trigonal Se.", "r²SCAN+rVV10 puts Cu's and Ag's filled d levels too high, so such a compound's gap is typically 0.6 to 1.1 eV too narrow, and can close."], "structure": {"cell": {"a": 8.706, "b": 8.704, "c": 7.113, "beta": 126.12}, "sites": [["Ag", "4a", 0, 0.135, 0], ["Ga", "4a", 0.0229, 0.3848, 0.4991], ["Te", "4a", 0.152, 0.1351, 0.7505], ["Se", "4a", 0.1268, 0.3899, 0.2485]], "relaxed_in": "r²SCAN+rVV10", "before_relaxation": {"source": "a calculated one from the Open Quantum Materials Database", "space_group": "Cc", "cell": {"a": 8.828, "b": 8.833, "c": 7.244, "beta": 126.31}, "sites": [["Ag", "4a", 0, 0.1331, 0], ["Ga", "4a", 0.0197, 0.3864, 0.4995], ["Te", "4a", 0.1476, 0.1356, 0.7497], ["Se", "4a", 0.1245, 0.3879, 0.2495]]}}, "values": {"formation_energy_eV_per_atom": -0.398, "energy_above_hull_meV_per_atom": 12, "cohesive_energy_eV_per_atom": 3.25, "band_gap_eV": 0.78, "gap_is_direct": true, "least_direct_gap_eV": 0.78, "density_g_per_cm3": 5.86, "volume_Å3_per_atom": 27.21, "magnetic_order": "none", "formation_energy_with_spin_orbit_eV_per_atom": -0.393, "band_gap_with_spin_orbit_eV": 0.69, "least_direct_gap_with_spin_orbit_eV": 0.69, "dimensions_of_bonding": 3, "is_polar": true, "nearest_neighbours_Å": {"Ga–Se": 2.43, "Ga–Te": 2.61, "Ag–Se": 2.64}, "neighbours": {"Ag": "2 Se at 2.64 Å and 2 Te at 2.77 Å [AgSe₂Te₂ tetrahedron, angles 101 to 115°]", "Ga": "2 Se at 2.43 Å and 2 Te at 2.61 and 2.62 Å [GaSe₂Te₂ tetrahedron, angles 106 to 112°]", "Te": "2 Ga at 2.61 and 2.62 Å and 2 Ag at 2.77 Å", "Se": "2 Ga at 2.43 Å and 2 Ag at 2.64 Å"}, "lowest_mixture_of_other_formulas": [{"formula": "Ga2Se3", "space_group": "Cc", "share_of_atoms": 0.417, "formation_energy_eV_per_atom": -0.694, "structure_is_from": "the Materials Project"}, {"formula": "AgGaTe2", "space_group": "I-42d", "share_of_atoms": 0.333, "formation_energy_eV_per_atom": -0.301, "structure_is_from": "the Materials Project"}, {"formula": "Ag2Te", "space_group": "P2_1/c", "share_of_atoms": 0.25, "formation_energy_eV_per_atom": -0.081, "structure_is_from": "the Materials Project"}], "energy_above_that_mixture_meV_per_atom": 12}, "notes_on_the_results": {"notes": ["Through its 2 Te and 2 Se, Ag shares corners with 4 Ag (Ag–Se/Te–Ag 101 to 104°) and 8 Ga. Through its 2 Te and 2 Se, Ga shares corners with 8 Ag and 4 Ga (Ga–Se/Te–Ga 112 to 114°).", "Another structure of this formula, one from the Materials Project in space group I2_12_12_1, lies 3 meV per atom above the crystal, which counts as a tie, and has nearly the same volume.", "No moments survive from a start with parallel spins.", "The band gap is direct, at Γ."]}, "run_times": {"relaxation_and_ground_state": ["The learned potential PET-MAD, first guess at the structure, which DFT may not use (8 atoms): 9 s on 4 vCPUs (Intel Xeon).", "r²SCAN+rVV10 single point, 4 runs (8 atoms): from 12 s (60 k-points) to 29 s (6×6×6 k-mesh) on 4 vCPUs (AMD EPYC), summing to 91 s.", "r²SCAN+rVV10 relaxation (8 atoms, 80 k-points, 5 steps): 13 s on 16 vCPUs (AMD EPYC).", "r²SCAN+rVV10 single point with band energies (8 atoms, 5×5×5 k-mesh, bands at 171 k-points): 17 s on 16 vCPUs (AMD EPYC).", "r²SCAN+rVV10 single point with band energies (8 atoms, 5×5×5 k-mesh, bands at 5 k-points): 18 s on 4 vCPUs (AMD EPYC).", "r²SCAN+rVV10+SOC single point with band energies (8 atoms, 60 k-points, bands at 10 k-points): 18 s on 16 vCPUs (AMD EPYC).", "Together these used 21 vCPU-minutes."]}}